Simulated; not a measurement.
{"formula": "EuMg2Sb2", "space_group": "P-3m1", "property": "infrared spectrum", "method": {"name": "PBEsol+U (U = 8.8 eV on Eu), from the harmonic vibrations at Γ and the Born charges", "program": "dft", "known_error": "In our tests of r²SCAN on 200 measured infrared and Raman lines of 41 crystals, half of the frequencies were within 1.6% and nine in ten within 7%, soft ones worst, but no intensity was compared with a measurement; none of those tests was on a magnet or was in PBEsol+U."}, "notes": ["By symmetry, the optical modes are 2A1g + 2Eg, seen in Raman spectra alone; and 2A2u + 2Eu, seen in infrared spectra alone.", "Only a few kinds of bond are examined in naming a mode's motion, so it may also stretch others.", "The lines are at their harmonic, transverse frequencies. Stability away from Γ wasn't calculated. Intensities are areas, averaged over directions and for a mole of the formula as it's written. A relative one has the largest as 100, and is null where symmetry forbids the line. Brackets give the direction of the field that is absorbed. Only the main shares of the kinetic energy are given.", "The remaining notes are on the crystal's structure and ground state.", "r²SCAN can make the volume of a compound of divalent Eu 5% too small.", "r²SCAN puts europium's filled 4f states too high, so the real gap may be much wider than r²SCAN's.", "With spin–orbit coupling a gap in r²SCAN+rVV10 is usually too narrow, so it needn't be nearer the real one than the gap without.", "r²SCAN+rVV10 can choose the wrong magnetic order, or give one to a crystal that really has none."], "caution": "Some of these results are doubtful; see the notes after them.", "structure": {"cell": {"a": 4.684, "c": 7.655}, "sites": [["Eu", "1a", 0, 0, 0], ["Mg", "2d", "1/3", "2/3", 0.3695], ["Sb", "2d", "1/3", "2/3", 0.7487]], "relaxed_in": "r²SCAN+rVV10", "starting_structure": "a measured one from the Crystallography Open Database"}, "values": {"infrared_active_lines": 4, "strongest_line_cm-1": 219, "its_intensity_km_per_mol": 806, "total_intensity_km_per_mol": 1410, "highest_polar_longitudinal_frequency_cm-1": 253, "lines": [{"frequency_cm-1": 77, "symmetry": "Eg", "relative_intensity": null, "raman_active": true, "kinetic_energy": "Sb 88%"}, {"frequency_cm-1": 87, "symmetry": "Eu (⊥ c)", "relative_intensity": 14, "raman_active": false, "kinetic_energy": "Eu 66%, Sb 28%"}, {"frequency_cm-1": 104, "symmetry": "A2u (∥ c)", "relative_intensity": 19, "raman_active": false, "kinetic_energy": "Eu 63%, Sb 37%"}, {"frequency_cm-1": 118, "symmetry": "A1g", "relative_intensity": null, "raman_active": true, "kinetic_energy": "Sb 98%"}, {"frequency_cm-1": 213, "symmetry": "A1g", "relative_intensity": null, "raman_active": true, "kinetic_energy": "Mg 98%", "motion": "stretches Mg–Sb"}, {"frequency_cm-1": 219, "symmetry": "Eu (⊥ c)", "relative_intensity": 100, "raman_active": false, "kinetic_energy": "Mg 83%, Sb 17%", "motion": "stretches Mg–Sb"}, {"frequency_cm-1": 230, "symmetry": "A2u (∥ c)", "relative_intensity": 42, "raman_active": false, "kinetic_energy": "Mg 89%", "motion": "stretches Mg–Sb"}, {"frequency_cm-1": 235, "symmetry": "Eg", "relative_intensity": null, "raman_active": true, "kinetic_energy": "Mg 88%", "motion": "stretches Mg–Sb"}]}, "ground_state": {"method": "r²SCAN+rVV10", "program": "dft", "energy_above_hull_meV_per_atom": 0, "magnetic_order": "antiferromagnetic", "kind_of_order_is_decided_in_this_method": false}, "notes_on_the_results": {"notes": ["In r²SCAN+rVV10 the gap is under 0.3 eV, so the crystal was relaxed again in PBEsol+U, with a U of 8.8 eV on Eu. These results are for that crystal, and the structure that is given is the one from which it began. The new cell is 0.3% smaller, and its gap on the k-mesh is 0.55 eV.", "The Born charges, as means over directions and each element's atoms, are 2.56 for Eu, 1.84 for Mg and −3.12 for Sb.", "Spin–orbit coupling closes the gap in r²SCAN+rVV10, so these values, which leave it out, may be far off.", "The remaining notes are on the crystal's structure and ground state.", "The magnetic order is undecided, since the lowest states are too close to rank with confidence."]}, "run_times": {"this_property": ["PBEsol+U single point, 3 runs (10 atoms, spin-polarised): from 7 s (36 k-points) to 17 s (256 k-points) on 4 vCPUs (AMD EPYC), summing to 36 s.", "PBEsol+U relaxation (10 atoms, 72 k-points, spin-polarised, 4 steps): 16 s on 4 vCPUs (AMD EPYC).", "PBEsol+U single point with band energies (10 atoms, 192 k-points, bands at 69 k-points, spin-polarised): 12 s on 16 vCPUs (AMD EPYC).", "PBEsol+U single point with band energies (10 atoms, 192 k-points, bands at 11 k-points, spin-polarised): 14 s on 4 vCPUs (AMD EPYC).", "PBEsol+U DFPT Γ-point phonons, permittivity and Born charges with their ground state (10 atoms, 98 k-points, 243-point k-mesh for the density and further k-points of its own for the field's response, spin-polarised): 2.0 min on 16 vCPUs (AMD EPYC).", "Together these used 39 vCPU-minutes."]}}